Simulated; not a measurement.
{"formula": "FeNi5Pt2", "space_group": "I4/mmm", "property": "electric field gradients and quadrupole couplings", "method": {"name": "r²SCAN", "program": "our DFT code", "known_error": "These runs use our DFT code's usual PAW data, as the ground state did."}, "notes": ["The gradients are for atoms at rest. Vzz is the tensor's principal value of largest size. A coupling is the size of eQVzz/h, for the isotope's tabulated quadrupole moment Q (Stone, IAEA, INDC(NDS)-0833, 2021). A site's number counts its element's sites in the structure's order.", "Spin–orbit coupling is left out, which can move the gradients at and beside Pt. In our tests it moved some heavy elements' by next to nothing, and Bi's in Bi₂Se₃ by over half.", "We haven't compared a gradient at Pt with measurement, so the known error doesn't cover it.", "The gradients are those of the magnetic state, whose order, uneven filling of the orbitals or slight distortion can give a site a gradient or an asymmetry that the structure's symmetry forbids. Where it makes a site's atoms differ, the largest is given. An NQR line leaves out the hyperfine field of that order, which would split it.", "The remaining notes are on the crystal's structure and ground state.", "r²SCAN puts the magnetic metals Cr, Fe and Co too low in energy beside many of their compounds, so one that has been made can seem unstable, most of all where that element is among its competing phases.", "r²SCAN can give a metal moments that are too large, or that the real one lacks, and can choose the wrong order."], "caution": "Some of these results are doubtful; see the notes after them.", "values": {"sites": {"Fe": {"Vzz_1e21_V_per_m2": -0.01}, "Ni1": {"Vzz_1e21_V_per_m2": 0.97, "asymmetry": 0.0, "isotope": "61Ni", "quadrupole_coupling_size_MHz": 3.79, "highest_NQR_line_MHz": 1.9}, "Ni2": {"Vzz_1e21_V_per_m2": 2.33, "asymmetry": 0.55, "isotope": "61Ni", "quadrupole_coupling_size_MHz": 9.11, "highest_NQR_line_MHz": 4.78}, "Pt": {"Vzz_1e21_V_per_m2": 9.12, "asymmetry": 0.0, "Vzz_axis": "along c"}}}, "structure": {"cell": {"a": 3.71, "c": 14.017}, "sites": [["Fe", "2a", 0, 0, 0], ["Ni", "2b", 0, 0, 0.5], ["Ni", "8g", 0, 0.5, 0.116], ["Pt", "4e", 0, 0, 0.2535]], "relaxed_in": "r²SCAN", "starting_structure": "a calculated one from the Alexandria database"}, "ground_state": {"method": "r²SCAN", "program": "our DFT code", "energy_above_hull_meV_per_atom": 65, "magnetic_order": "ferromagnetic"}, "notes_on_the_results": {"notes": ["By Löwdin's projections in our DFT code, Pt's d orbitals hold 9.05 electrons, and dxy + dx²−y² − (dxz + dyz)/2 − dz² is −0.10, with z along the axis of Vzz. These counts move charge from anions to cations, so they compare only between sites with like neighbours, and to about 0.03 electron. A positive imbalance makes Vzz more positive, but uneven p orbitals, which aren't counted, often outweigh it.", "The gradient at Pt is what is left of large parts that cancel.", "The gradient at Ni1 and Ni2 is less sure than the known error says. In our repeats of gradients over 0.3 × 10²¹ V/m² that passed our other checks, our DFT code's and VASP's sizes differed by over a quarter at 17 of 48 sites of Ni, against 4% of the sites of most other elements.", "At Fe, Ni1 and Ni2, a coarser mesh of k-points may change the gradient by up to a quarter, or by 0.04 × 10²¹ V/m² where it is small.", "At Fe the asymmetry comes out as 0.00. Only Vzz is given as a value, and it shows only that the gradient is near zero, since in a metal so small a one may be mostly the k-mesh's noise.", "The remaining notes are on the crystal's structure and ground state.", "Another structure of this formula, one from Alexandria in space group Pbam, lies 63 meV per atom below the crystal."]}, "run_times": {"this_property": ["Our DFT code, r²SCAN single point with electric field gradients (8 atoms, 4,096 k-points, spin-polarised): 2.2 min on 16 vCPUs (Intel Xeon).", "Our DFT code, r²SCAN single point with electric field gradients on a coarser k-mesh as a check (8 atoms, 1,944 k-points, spin-polarised): 3.5 min on 4 vCPUs (Intel Xeon).", "Our DFT code, r²SCAN single point (8 atoms, 1,125 k-points, spin-polarised): 2.1 min on 4 vCPUs (Intel Xeon).", "Together these used 57 vCPU-minutes."]}}